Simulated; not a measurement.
{"formula": "CaAl4O7", "space_group": "C2/c", "property": "electronic permittivity and Born charges", "method": {"name": "HSE06 perturbation theory, with the ions held, on the structure from r²SCAN", "program": "dft", "known_error": "In our tests of HSE06 on 19 crystals without moments, the electronic permittivity was typically 2% from the measured one, and at worst 35% too low."}, "notes": ["The indices and the reflectance, at normal incidence, hold well below the gap and above the vibrations, and the polarisability is by Clausius and Mossotti's relation. A single permittivity is a mean over directions, and the single index and the reflectance follow from the mean electronic permittivity. The principal indices are listed lowest first, and the birefringence is their spread.", "Tensors have x along a and y in the plane of a and b, and a Born tensor is that of the atom at its site's listed position, with a row for each direction of the field. An element's sites are numbered in the structure's order.", "The structure's stability wasn't tested in HSE06.", "The remaining notes are on the crystal's structure and ground state.", "The gap in r²SCAN is typically 20 to 30% too narrow, by our tests."], "values": {"electronic_permittivity": 2.6, "refractive_index": 1.61, "principal_refractive_indices": [1.601, 1.603, 1.635], "birefringence": 0.033, "reflectance_below_the_gap": 0.055, "electronic_polarisability_Å3_per_formula_unit": 12.4, "electronic_permittivity_tensor": [[2.57, 0, 0.03], [0, 2.57, 0], [0.03, 0, 2.66]], "born_charges_e": [{"site": "Ca", "mean": 2.34, "tensor": [[2.13, 0, 0.06], [0, 2.41, 0], [0.07, 0, 2.48]]}, {"site": "Al1", "mean": 2.66, "tensor": [[2.64, -0.03, 0.03], [-0.03, 2.51, 0.03], [0.01, -0.06, 2.83]]}, {"site": "Al2", "mean": 2.57, "tensor": [[2.53, -0.13, 0.06], [-0.1, 2.5, -0.11], [0.08, -0.03, 2.67]]}, {"site": "O1", "mean": -1.87, "tensor": [[-2.1, 0, -0.08], [0, -1.7, 0], [-0.03, 0, -1.83]]}, {"site": "O2", "mean": -1.82, "tensor": [[-1.76, 0.08, 0.26], [0.08, -1.66, 0.23], [0.25, 0.23, -2.05]]}, {"site": "O3", "mean": -1.82, "tensor": [[-1.33, 0.11, -0.19], [0.13, -2.34, 0.01], [-0.2, 0.03, -1.78]]}, {"site": "O4", "mean": -1.82, "tensor": [[-2.09, 0.29, -0.15], [0.27, -1.37, -0.18], [-0.17, -0.16, -2.0]]}]}, "measured": ["Measured: refractive index 1.64 (single crystal, approximate, 0.4% Nd).", "Measured: size of the birefringence 0.035 (monoclinic, single crystal, at 589 nm)."], "structure": {"cell": {"a": 12.856, "b": 8.875, "c": 5.449, "beta": 106.51}, "sites": [["Ca", "4e", 0, 0.1937, 0.25], ["Al", "8f", 0.1204, 0.4405, 0.7443], ["Al", "8f", 0.1632, 0.0861, 0.8038], ["O", "4e", 0, 0.468, 0.25], ["O", "8f", 0.1153, 0.0533, 0.0689], ["O", "8f", 0.1185, 0.2549, 0.6488], ["O", "8f", 0.1929, 0.4435, 0.0809]], "relaxed_in": "r²SCAN", "starting_structure": "a measured one from the Crystallography Open Database"}, "ground_state": {"method": "r²SCAN", "program": "dft", "energy_above_hull_meV_per_atom": 2, "magnetic_order": "none"}, "run_times": {"this_property": ["HSE06 single point (24 atoms, 9 k-points): 26 s on 16 vCPUs (AMD EPYC).", "HSE06 DFPT permittivity and Born charges with their ground state (24 atoms, 9 k-points): 2.9 min on 16 vCPUs (AMD EPYC).", "Together these used 53 vCPU-minutes."]}}